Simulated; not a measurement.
{"formula": "Ag2WO4", "space_group": "Pnnm", "property": "Bader charges", "method": {"name": "r²SCAN, with Bader's analysis of the density", "program": "our DFT code", "known_error": "In our tests on over 100 crystals, our DFT code's and VASP's mean charges of an element differed by 0.01 e in the median, and by about 0.3 e at most, in perchlorates, where our DFT code's match a calculation with all the electrons."}, "notes": ["Sites are numbered by element in the order of the structure's list, and are given only where an element's atoms differ by 0.05 e or more.", "A Bader charge is not an oxidation state: in a salt it's usually smaller, and in an alloy it also counts how the atoms share the space.", "Our own script averages the atoms' charges, and gives any maximum of the density on a bond between two like atoms of a non-metal or metalloid to those atoms.", "The values leave out spin–orbit coupling.", "The remaining notes are on the crystal's structure and ground state.", "r²SCAN puts Cu's and Ag's filled d levels too high, so such a compound's gap is typically 0.8 to 1.5 eV too narrow, and can close."], "values": {"mean_charges_e": {"Ag": 0.7, "W": 3.05, "O": -1.11}, "charges_of_unlike_sites_e": {"Ag1": 0.62, "Ag2": 0.72, "Ag3": 0.73, "Ag4": 0.7, "O1": -1.06, "O2": -1.25, "O3": -1.18, "O4": -1.06, "O5": -1.05}, "mean_basin_volumes_Å3": {"Ag": 18.1, "W": 9.1, "O": 12.4}}, "structure": {"cell": {"a": 6.169, "b": 10.136, "c": 12.125}, "sites": [["Ag", "2a", 0, 0, 0], ["Ag", "2c", 0, 0.5, 0], ["Ag", "4e", 0, 0, 0.2818], ["Ag", "8h", 0.0117, 0.2456, 0.1491], ["W", "4f", 0, 0.5, 0.3558], ["W", "4g", 0.4858, 0.7262, 0], ["O", "4g", 0.2961, 0.3896, 0], ["O", "4g", 0.3391, 0.916, 0], ["O", "8h", 0.1655, 0.6535, 0.3896], ["O", "8h", 0.1823, 0.1748, 0.3867], ["O", "8h", 0.1857, 0.4228, 0.2637]], "relaxed_in": "r²SCAN", "starting_structure": "a calculated one from the Materials Project"}, "ground_state": {"method": "r²SCAN", "program": "our DFT code", "energy_above_hull_meV_per_atom": 0, "magnetic_order": "none"}, "notes_on_the_results": {"notes": ["The remaining notes are on the crystal's structure and ground state.", "The crystal's relaxation began in space group Pnn2 with 56 atoms in the primitive cell, and ended within 0.03 Å of the higher symmetry of space group Pnnm."]}, "run_times": {"this_property": ["Our DFT code, r²SCAN single point with Bader charges (56 atoms, 48 k-points): 73 s on 16 vCPUs (AMD EPYC)."]}}